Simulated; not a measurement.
{"formula": "GeO", "space_group": "Pca2_1", "property": "point defect", "of": {"defect": "As on Ge's site"}, "method": {"name": "r²SCAN+rVV10 supercell at one k-point, searched from several starting structures in PBEsol, corrected for its size, and set against HSE06's band edges", "program": "VASP 6.6.1, with our DFT code for the band edges and the permittivity, and pydefect 0.10.1 for the correction"}, "notes": ["Charges from +1 to −3 were calculated, in a supercell of 64 atoms whose images lie 10.5 Å apart. There, at one mean-value k-point, away from Γ, VASP relaxed 16 defect structures with PBEsol, and then, with r²SCAN+rVV10, the best at each charge that the defect held. A relaxation stops, often at its first step in the second functional, once it is predicted to gain under 4 meV more in the first or 8 meV in the second, and that gain is counted. One that runs out of steps may have up to 50 meV left. The size correction (after Kumagai and Oba) uses a static permittivity of 8.1 to 11.7 by axis.", "The remaining notes are on the crystal's structure and ground state.", "The gap in r²SCAN+rVV10 is typically 20 to 30% too narrow, by our tests."], "caution": "Some of these results are doubtful; see the notes after them.", "values": {"host_band_gap_eV": 2.71, "stable_charges": [1, -1, -3], "further_charges_may_be_stable": true, "transition_levels": [{"charges": "+1/-1", "above_valence_band_eV": 1.5, "below_conduction_band_eV": 1.21}, {"charges": "-1/-3", "above_valence_band_eV": 1.56, "below_conduction_band_eV": 1.15}], "formation_energy_with_fermi_level_at_valence_band_top_eV": {"+1": 0.55, "0": 2.1, "-1": 3.56, "-2": 5.39, "-3": 6.67}, "formation_energy_with_fermi_level_in_mid_gap_eV": 1.91, "growth_for_these_energies": {"favours_the_defect": "most", "chemical_potentials_from_elements_at_0_K_eV": {"As": -0.11, "Ge": 0.0}, "in_equilibrium_with": ["the phases into which the crystal would decompose, in its place", "elemental Ge", "solid GeAs from the Materials Project"]}, "capture_of_a_carrier": {"charge_before": -2, "captures": "electron", "zero_phonon_line_eV": 1.43, "relaxation_energy_eV": 1.34, "mean_phonon_energy_meV": 30, "huang_rhys_factor": null, "classical_barrier_to_nonradiative_capture_eV": 0.0, "emission_peak_if_radiative_eV": null, "emission_width_at_300_K_eV": null}}, "structure": {"cell": {"a": 5.054, "b": 5.268, "c": 4.739}, "sites": [["Ge", "4a", 0.0372, 0.22, 0], ["O", "4a", 0.1232, 0.0951, 0.369]], "relaxed_in": "r²SCAN+rVV10", "starting_structure": "a guess, made by putting other elements into another crystal's structure, and relaxing or resizing it with learned potentials"}, "ground_state": {"method": "r²SCAN+rVV10", "program": "our DFT code", "energy_above_hull_meV_per_atom": 170, "magnetic_order": "none"}, "notes_on_the_results": {"notes": ["Aligned by the mean electrostatic potential, HSE06's valence-band top lies 0.26 eV below r²SCAN+rVV10's, and its conduction-band bottom 0.29 eV above r²SCAN+rVV10's, whose gap is 2.16 eV with the supercell's settings. Unless it is said below, a deep level stays put while those edges move, so its depth changes by that edge's shift.", "The level (+1/−1) takes more than one electron at once, but there the charge 0 lies 0.04 eV higher, so near that a negative U isn't shown. The level (−1/−3) takes more than one electron at once (negative U), and there the charge −2 lies 0.28 eV higher.", "At a charge of +1, it has 3 O at 1.80 to 1.84 Å, where Ge had 3 O at 1.92 to 1.95 Å. At a charge of −1, it has 2 O at 1.93 Å, where Ge had 3 O at 1.92 to 1.95 Å (of which 1 O is now 3.00 Å away), and lies 0.8 Å off the site, and 2 O atoms have moved 0.6 to 0.7 Å off their sites. At a charge of −3, it has 1 O at 1.97 Å, where Ge had 3 O at 1.92 to 1.95 Å (of which 2 O are now 2.96 to 3.07 Å away), and lies 1.0 Å off the site, and one Ge atom has moved 1.0 Å towards the defect's site.", "These energies put the crystal 170 meV per atom above its competing phases of other formulas, so it is taken as level with them, which narrows the chemical potentials' range or fixes them.", "At a charge of −2 the defect can capture an electron from the conduction-band bottom, which frees 1.43 eV. The atoms then move, by 18.9 amu^½ Å in mass-weighted distance, and give 1.34 eV to phonons, so the emission peaks at 0.09 eV. Of that relaxation, 0.42 eV is the correction for the cell's size, mostly for the ions' polarisation beyond it. The motion and its forces are only those within the cell. By the forces that set off that motion, the phonons' mean energy is 30 meV, and so the Huang–Rhys factor is 44. That makes the band 0.47 eV wide at half its height in the cold, and 0.65 eV at 300 K. The two states' parabolas cross 0.00 eV up, which is the classical barrier to capture without light. Any error in HSE06's gap passes into these energies. This capture is at the level (−2/−3), 1.28 eV above the valence-band top and 1.43 eV below the conduction-band bottom. That isn't among the levels above, since the state at a charge of −2 misses being stable by 0.28 eV where it comes nearest. In that state, with one unpaired electron and 66% of the atoms' spin on one As and one Ge, it has 1 O at 1.97 Å, where Ge had 3 O at 1.92 to 1.95 Å (of which 2 O are now 3.23 to 3.26 Å away), and lies 1.2 Å off the site, and one O atom has moved 0.8 Å off its site. Stiff modes rule the phonons' mean energy, and far softer ones the atoms' motion, so that Huang–Rhys factor can't be trusted. By these energies so much of what the capture frees goes to phonons that it would hardly give light, so its peak and width are only for information. In our tests in GaN, this method's emission peaks were 0.15 to 0.9 eV too low.", "O₂ is taken as no richer than at 1000 K and 1 bar, and all else is at 0 K. With the Fermi level less than 0.49 eV below the conduction-band bottom its energy is below zero, so it would form until it had pushed the Fermi level back. No growth is in equilibrium with so unstable a crystal. Its own atoms' chemical potentials are on average 0.17 eV higher than those that are used, and one element's may be many times that, which would shift the formation energies, but not the levels.", "Only the nearest neighbours are listed, so longer bonds may be left out. HSE06 often makes so wide a gap too narrow, by a few tenths of an eV or, in the widest, by over 2 eV, so levels may lie further from one edge or both than is given, and one just inside the true gap may be missed. The edges' error also passes into the formation energies of charged states, and of those with a shallow or localised carrier."], "on_the_method": {"known_error": "Twenty donors' levels were 0.15 eV from measured ones on average, but the seven deeper than 0.1 eV were 0.4 off and the worst 1.4; formation energies were 0.5 eV off for Schottky and Frenkel pairs, nearly all in halides, and a like calculation of neutral oxygen vacancies was 0.8 eV off."}}, "run_times": {"this_property": ["Our DFT code, r²SCAN single point, 2 runs (8 atoms): 8 s (96 k-points) and 16 s (300 k-points) on 4 vCPUs (AMD EPYC).", "Our DFT code, r²SCAN single point with band energies, 2 runs (8 atoms, 96 k-points): 10 s (bands at 21 k-points) and 19 s (bands at 114 k-points) on 4 vCPUs (AMD EPYC).", "Our DFT code, HSE06 single point with band energies (8 atoms, 5×5×5 k-mesh, bands at 2 k-points): 34 s on 16 vCPUs (AMD EPYC).", "Our DFT code, r²SCAN single point with band energies (8 atoms, 192 k-points, bands at 4 k-points): 9 s on 4 vCPUs (AMD EPYC).", "Our DFT code, r²SCAN DFPT Γ-point phonons, permittivity and Born charges with their ground state (8 atoms, 108 k-points, further k-points of its own for the field's response): 20 s on 16 vCPUs (AMD EPYC).", "pydefect, finite-size charge corrections, 19 runs: 2 to 3 s each on 4 vCPUs (AMD EPYC), summing to 45 s.", "Its runs, timed or not, include those on the perfect crystal, and any on an element, but not those behind its hull of competing phases."]}}